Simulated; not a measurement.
{"formula": "V4MnRh5", "space_group": "P4/mmm", "property": "relaxed structure and formation energy", "method": {"name": "r²SCAN", "program": "dft", "known_error": "On magnetic metals in our tests, it missed measured formation enthalpies by 0.08 eV per atom and volumes by 2% on average. Its competing phases and elements may have used any of our builds. Put on one zero, their energies agreed within 0.13 meV per atom in nine of ten, but about one magnetic run in fifty ended in another state."}, "notes": ["A learned potential took the relaxation's first steps, and DFT finished it. No distortion of lower symmetry was looked for, except any that an order of spins or orbitals brings, so the crystal may be unstable against one.", "The hull is built from a list of measured and predicted phases of these elements, in the same method. Most of those were relaxed by a learned potential and then loosely by DFT, which in a few left the potential's cell as it was.", "In our tests the cohesive energies of 22 transition metals missed by 0.4 eV per atom on average, and a compound carries its elements' errors in proportion.", "The states at the Fermi level are averaged over about 0.1 eV.", "A label such as V1 counts that element's sites, in the structure's order.", "The formation energy is relative to bcc V, antiferromagnetic δ-Mn (lower in r²SCAN than its usual form) and fcc Rh.", "Our list of phases has no other structure of this formula, so none was compared.", "r²SCAN can give a metal moments that are too large, or that the real one lacks, and can choose the wrong order."], "structure": {"cell": {"a": 2.776, "c": 17.772}, "sites": [["V", "2g", 0, 0, 0.1989], ["V", "2g", 0, 0, 0.3996], ["Mn", "1a", 0, 0, 0], ["Rh", "1d", 0.5, 0.5, 0.5], ["Rh", "2h", 0.5, 0.5, 0.1054], ["Rh", "2h", 0.5, 0.5, 0.3008]], "relaxed_in": "r²SCAN", "before_relaxation": {"source": "a calculated one from the Alexandria database", "space_group": "P4/mmm", "cell": {"a": 2.759, "c": 18.113}, "sites": [["V", "2g", 0, 0, 0.1994], ["V", "2g", 0, 0, 0.3998], ["Mn", "1a", 0, 0, 0], ["Rh", "1d", 0.5, 0.5, 0.5], ["Rh", "2h", 0.5, 0.5, 0.1019], ["Rh", "2h", 0.5, 0.5, 0.2995]]}}, "values": {"formation_energy_eV_per_atom": -0.416, "energy_above_hull_meV_per_atom": 36, "cohesive_energy_eV_per_atom": 5.33, "band_gap_eV": 0.0, "states_at_fermi_level_per_eV_per_atom": 0.81, "unenhanced_sommerfeld_coefficient_mJ_per_K2_per_mol_of_atoms": 1.91, "density_g_per_cm3": 9.38, "volume_Å3_per_atom": 13.69, "magnetic_order": "ferrimagnetic", "kind_of_order_is_decided_in_this_method": true, "net_moment_μB_per_formula_unit": 0.04, "dimensions_of_bonding": 3, "is_polar": false, "nearest_neighbours_Å": {"V–Rh": 2.57, "Mn–Rh": 2.71}, "neighbours": {"V1": "8 Rh (4 at 2.57 and 4 at 2.67 Å) and 4 V at 2.78 Å [cuboctahedron]", "V2": "8 Rh (4 at 2.63 and 4 at 2.65 Å) and 4 V at 2.78 Å [cuboctahedron]", "Mn": "8 Rh at 2.71 Å and 4 Mn at 2.78 Å [cuboctahedron]", "Rh1": "8 V at 2.65 Å and 4 Rh at 2.78 Å [cuboctahedron]", "Rh2": "4 V at 2.57 Å, 4 Mn at 2.71 Å and 4 Rh at 2.78 Å [cuboctahedron]", "Rh3": "8 V (4 at 2.63 and 4 at 2.67 Å) and 4 Rh at 2.78 Å [cuboctahedron]"}, "shortest_distances_of_other_pairs_Å": {"V–Mn": 3.54}, "lowest_mixture_of_other_formulas": [{"formula": "VRh", "space_group": "Cmmm", "share_of_atoms": 0.733, "formation_energy_eV_per_atom": -0.442, "structure_is_from": "the Materials Project"}, {"formula": "VMn3Rh4", "space_group": "Cmcm", "share_of_atoms": 0.267, "formation_energy_eV_per_atom": -0.476, "structure_is_from": "our own calculations"}], "energy_above_that_mixture_meV_per_atom": 36}, "run_times": {"relaxation_and_ground_state": ["The learned potential PET-OMat, first guess at the structure, which DFT may not use (10 atoms): 8 s on 4 vCPUs (AMD EPYC).", "r²SCAN single point, 5 runs (10 atoms, spin-polarised): from 15 s (392 k-points, light settings) to 24 s (64 k-points) on 4 vCPUs (AMD EPYC), summing to 85 s.", "r²SCAN single point, 12 runs (spin-polarised): from 14 s (10 atoms, 676 k-points) to 89 s (40 atoms, 128 k-points, light settings) on 16 vCPUs (AMD EPYC), summing to 8.3 min.", "r²SCAN relaxation, 7 runs (spin-polarised): from 19 s (10 atoms, 507 k-points, 5 steps) to 2.9 min (40 atoms, 75 k-points, 6 steps) on 16 vCPUs (AMD EPYC), summing to 7.5 min.", "r²SCAN single point (20 atoms, 200 k-points, spin-polarised, light settings): 5.2 min on 16 vCPUs (AMD EPYC).", "r²SCAN single point with band energies (20 atoms, 324 k-points, bands at 103 k-points, spin-polarised): 48 s on 16 vCPUs (AMD EPYC).", "Together these used 5.9 vCPU-hours."]}}